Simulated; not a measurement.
{"formula": "CsCdPbAs2", "space_group": "C2/m", "property": "orbital make-up of the electronic states", "method": {"name": "r²SCAN+rVV10, with Löwdin's projections of the states", "program": "our DFT code", "known_error": "In our tests on 61 crystals, our DFT code and VASP agreed within 0.05 eV on a centre and 1 point on a share nine times in ten, but another choice of orbitals often changes a share by 10 to 60% of itself, and typically moves a centre by 0.1 eV, or by 0.3 for an early metal's d and 0.7 for a metal's p."}, "notes": ["Our DFT code projects the states on free atoms' orbitals, made orthogonal by Löwdin's method, and our own script averages over energy, so counts and shares are approximate.", "A shell's centre is the mean energy of the middle 80% of its filled states, over all its element's atoms, and its marks are the means around their 10% and 90% points. Its count includes its share of the bonds, so a formally empty shell has one too.", "In our tests against measurement (in arXiv:1505.05245 and arXiv:2007.11150), r²SCAN put the d states of Zn and Cd 1.6 to 3.2 eV too high.", "Energies are from the valence-band top, and states are counted down to −17 eV. A shell may have gaps between its marks, so its centre is a mean and needn't be a level. Weight in a distant band can pull a mark far out, and the centre too.", "The shares of the highest filled and the lowest empty state are means over any states that are degenerate with them. Those within 0.3 eV can differ, since a flatter band nearby can outweigh that state.", "The rest of the states lies in shells that aren't named, such as most elements' outer s, or in no orbital, as between the atoms. Most metals' empty p shells aren't projected on, so their neighbours' counts and shares take in part of that weight.", "The empty d shell of Cs isn't projected on, so the other atoms' shares take in part of that weight.", "These states are calculated without spin–orbit coupling, which would split Cs 5p and Pb 6p.", "The remaining notes are on the crystal's structure and ground state.", "Without spin–orbit coupling, the gap in r²SCAN+rVV10 of a compound of Pb, Bi or Po can be far wider than the real one, as it is in PbTe and Bi₂Te₃."], "caution": "The crystal's structure or ground state is in some doubt; see the notes after the results.", "values": {"filled_shells": {"Cs 5p": {"electrons_per_atom": 5.9, "centre_eV": -9.6, "lower_mark_eV": -10.2, "upper_mark_eV": -8.8}, "Cd 4d": {"electrons_per_atom": 10.0, "centre_eV": -8.76, "lower_mark_eV": -9.2, "upper_mark_eV": -8.4}, "Pb 6s": {"electrons_per_atom": 1.8, "centre_eV": -8.26, "lower_mark_eV": -11.2, "upper_mark_eV": -4.0}, "Pb 6p": {"electrons_per_atom": 2.2, "centre_eV": null, "lower_mark_eV": null, "upper_mark_eV": -0.8}, "As 4s": {"electrons_per_atom": 1.7, "centre_eV": -10.45, "lower_mark_eV": -12.7, "upper_mark_eV": -6.3}, "As 4p": {"electrons_per_atom": 4.0, "centre_eV": -2.34, "lower_mark_eV": -6.2, "upper_mark_eV": -0.8}}, "shares_within_0.3_eV_of_the_valence_band_top_percent": {"As 4p": 63, "Pb 6p": 19, "Pb 6s": 9, "Cd 4d": 1, "As 4s": 1, "the rest": 6}, "shares_within_0.3_eV_of_the_conduction_band_bottom_percent": {"Pb 6p": 37, "As 4p": 22, "As 4s": 8, "Pb 6s": 6, "the rest": 26}, "shares_of_the_highest_filled_state_percent": {"As 4p": 61, "Pb 6p": 16, "Pb 6s": 12, "Cd 4d": 1, "the rest": 10}, "shares_of_the_lowest_empty_state_percent": {"Pb 6p": 34, "As 4p": 24, "Pb 6s": 10, "As 4s": 2, "the rest": 29}}, "structure": {"cell": {"a": 15.746, "b": 4.455, "c": 11.601, "beta": 131}, "sites": [["Cs", "4i", 0.149, 0, 0.1758], ["Cd", "4i", 0.1582, 0, 0.8435], ["Pb", "4i", 0.3866, 0, 0.5847], ["As", "4i", 0.0972, 0, 0.558], ["As", "4i", 0.409, 0, 0.1141]], "relaxed_in": "r²SCAN+rVV10", "starting_structure": "a calculated one from the Alexandria database"}, "ground_state": {"method": "r²SCAN+rVV10", "program": "our DFT code", "energy_above_hull_meV_per_atom": 35, "magnetic_order": "none"}, "notes_on_the_results": {"notes": ["Part of Pb 6p lies far down, among the s bands, which pull its lower mark down to −9.8 eV, and can pull its centre too, which comes out at −2.91 eV, so neither is given as a value.", "The highest energy at which Cs 5p holds most of the states is −9.06 eV, with no empty range between that and the next filled states.", "The remaining notes are on the crystal's structure and ground state.", "The crystal's relaxation moved far from the starting structure."]}, "run_times": {"this_property": ["Our DFT code, r²SCAN+rVV10 single point with density of states (10 atoms, 7×7×7 k-mesh, 13×13×13 k-mesh for the density of states): 2.8 min on 16 vCPUs (Intel Xeon)."]}}